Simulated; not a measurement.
{"formula": "CaZn(CO3)2", "space_group": "R-3", "property": "point defect", "of": {"defect": "Zn vacancy"}, "method": {"name": "HSE06 supercell at one k-point, with the atoms held where r²SCAN left them after a search in PBEsol, and corrected for its size", "program": "VASP 6.6.1, with our DFT code for the band gap and the permittivities, and pydefect 0.10.1 for the correction", "known_error": "This sort of defect wasn't checked systematically, but donors' levels deeper than 0.1 eV were 0.3 eV from measured ones on average, and anion vacancies' 0.5 eV; it binds localised holes less deeply than our study in r²SCAN, by up to 2 eV in the widest gaps."}, "notes": ["Charges from +2 to −2 were calculated, in a supercell of 80 atoms whose images lie 9.6 Å apart. There, at one mean-value k-point, away from Γ, VASP relaxed 22 defect structures with PBEsol, and then, with r²SCAN, the best at each charge that the defect held. A relaxation stops, often at its first step in the second functional, once it is predicted to gain under 4 meV more in the first or 8 meV in the second, and that gain is counted. One that runs out of steps may have up to 50 meV left. The size correction (after Kumagai and Oba) uses a static permittivity of 8.0 to 9.9 by axis.", "Only the nearest neighbours are listed, so longer bonds may be left out.", "The remaining notes are on the crystal's structure and ground state.", "The gap in r²SCAN is typically 20 to 30% too narrow, by our tests."], "caution": "Some of these results are doubtful; see the notes after them.", "structure": {"cell": {"a": 4.812, "c": 16.017}, "sites": [["Ca", "3a", 0, 0, 0], ["Zn", "3b", 0, 0, 0.5], ["C", "6c", 0, 0, 0.2423], ["O", "18f", 0.0275, 0.2799, 0.2436]], "relaxed_in": "r²SCAN", "starting_structure": "a calculated one from the Materials Project"}, "values": {"host_band_gap_eV": 6.18, "stable_charges": [2, 0, -1, -2], "further_charges_may_be_stable": true, "transition_levels": [{"charges": "+2/0", "above_valence_band_eV": null, "below_conduction_band_eV": null}, {"charges": "0/-1", "above_valence_band_eV": 1.14, "below_conduction_band_eV": 5.04}, {"charges": "-1/-2", "above_valence_band_eV": 1.14, "below_conduction_band_eV": 5.04}]}, "ground_state": {"method": "r²SCAN", "program": "our DFT code", "energy_above_hull_meV_per_atom": 1, "magnetic_order": "none"}, "notes_on_the_results": {"notes": ["VASP then ran HSE06 on five of the defect's structures and on the perfect cell, with the atoms held. Those are the states that were stable in r²SCAN or might become so. The valence-band top is the perfect cell's highest level, moved by r²SCAN's step from its k-point to the true top, and the gap of 6.2 eV is HSE06's by our DFT code.", "A hybrid can put a charge's structures and spins in another order than r²SCAN does, and tends to favour bonds between anions. So any other one that r²SCAN had relaxed was to be repeated too, if by r²SCAN's differences of energy it would come within 0.2 eV of being stable in HSE06, within 0.5 eV at a charge that HSE06 hadn't yet run, or within 0.8 eV where it has more such bonds than r²SCAN's choice. That added two runs, at a charge of 0. By those, the charge of 0 comes out stable too.", "As the Fermi level rises through the gap, the defect's charge goes from +2 to 0, then −1, then −2. (0/−1) lies 1.14 eV above the valence-band top and 5.04 eV below the conduction-band bottom. (−1/−2) lies 1.14 eV above the valence-band top and 5.04 eV below the conduction-band bottom.", "At a charge of −2, its 6 nearest O (at first 2.10 Å away) move about 0.3 Å outwards. At a charge of −1, with one unpaired electron and 82% of the atoms' spin on two O, its 6 nearest O (at first 2.10 Å away) move about 0.25 Å outwards. At a charge of 0, one O atom nearby moves 1.6 Å, and then has 1 C at 1.38 Å and 1 O at 1.47 Å, while one other O atom moves 1.1 Å. At a charge of +2, one O atom nearby moves 1.7 Å towards the site, and then has 2 O at 1.43 to 1.48 Å.", "At a charge of +2, HSE06 leaves a force of 1.9 eV/Å, net of any in the perfect cell, on an atom, so that state might gain up to some tenths of an eV by relaxing. With self-interaction taken out, the study in r²SCAN traps a hole 2.13 eV from the valence-band top, at a charge of −1. Methods can differ by half an eV or more on such a carrier, even on one structure.", "At a charge of 0 or above, the vacancy's holes can bond the anions around it in many ways. So further starting structures brought those anions together, or moved one towards the empty site. The most promising new structures, if any, were also relaxed in r²SCAN, and count where it finds them clearly lower. A still lower one isn't ruled out. That near the valence-band top, and at so high a charge, (+2/0) may not lie in the gap at all, given the error of the correction for the cell's size.", "The study in r²SCAN has these doubts, which the hybrid hasn't tested. With the Fermi level at the valence-band top, Ca on Zn's site and a distant vacancy of Ca together cost 1.9 eV less, so there this vacancy may turn into such a pair.", "The charge −1 is stable by only 0.01 eV, which is within this method's error, so it may not be stable at all. HSE06 often makes so wide a gap too narrow, by a few tenths of an eV or, in the widest, by over 2 eV, so levels may lie further from one edge or both than is given, and one just inside the true gap may be missed.", "Separate calculations, on this crystal or similar ones, suggest that, at a charge of +2 or +1, the vacancy may have a lower structure than this search found, in which an atom of another element has left its own site for the empty one. So the values that this is estimated to change most aren't given, and others may be off by some tenths of an eV. The other values and notes are for the structures that were found, which may persist behind a barrier that wasn't calculated."]}, "run_times": {"this_property": ["Our DFT code, r²SCAN single point (10 atoms, 98 k-points): 5 s on 4 vCPUs (AMD EPYC).", "Our DFT code, HSE06 single point with band energies (10 atoms, 4×4×4 k-mesh, bands at 2 k-points): 18 s on 16 vCPUs (AMD EPYC).", "Our DFT code, r²SCAN single point with band energies (10 atoms, 196 k-points, bands at 4 k-points): 7 s on 4 vCPUs (AMD EPYC).", "Our DFT code, r²SCAN DFPT Γ-point phonons, permittivity and Born charges with their ground state (10 atoms, 98 k-points, further k-points of its own for the field's response): 14 s on 16 vCPUs (AMD EPYC).", "pydefect, finite-size charge corrections, 30 runs: 1 to 3 s each on 4 vCPUs (AMD EPYC), summing to 60 s.", "Its runs, timed or not, include those on the perfect crystal, and the semilocal search for the defect's structures."]}}